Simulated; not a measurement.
{"formula": "RbLi6NpO6", "space_group": "R-3m", "property": "band gap", "method": {"name": "HSE06, without phonons or spin–orbit coupling", "program": "dft", "known_error": "We have no test on such magnets, and in our tests on four magnetic dioxides of actinides HSE06 missed the measured gap by 0.3 eV on average."}, "notes": ["The least direct gap is taken within one spin.", "Spin–orbit coupling, which is left out, splits a partly filled f shell, and may change this gap markedly.", "Coordinates of k are in the reciprocal axes of the conventional cell.", "The remaining notes are on the crystal's structure and ground state.", "A partly filled 5f shell has several states in r²SCAN, and a calculation can end in one that is up to 0.1 eV per atom above the lowest, with another gap and another ranking of the magnetic orders.", "The ground state's moments on neptunium are the spins alone, without the orbital moments that spin–orbit coupling brings. The real moments on neptunium, and their order, may be quite different, or they may vanish.", "r²SCAN puts the filled 5f levels of neptunium too high and the empty ones too low, so the real gap may be much wider than r²SCAN's, as it was by 1.5 to 2 eV in our tests of three dioxides.", "r²SCAN can choose the wrong magnetic order, or give one to a crystal that really has none."], "caution": "The crystal's structure or ground state is in some doubt; see the notes after the results.", "structure": {"cell": {"a": 8.512, "c": 7.394}, "sites": [["Rb", "3a", 0, 0, 0], ["Li", "18g", 0.3475, 0, 0.5], ["Np", "3b", 0, 0, 0.5], ["O", "18h", 0.1258, 0.8742, 0.6509]], "relaxed_in": "r²SCAN", "starting_structure": "a guess, made by putting other elements into another crystal's structure, and relaxing or resizing it with learned potentials"}, "values": {"band_gap_eV": 3.17, "gap_type": "indirect", "valence_top_at": "zone-boundary point k = (0, 1, 0.5)", "conduction_bottom_at": "Γ", "least_direct_gap_eV": 3.23, "least_direct_gap_at": "zone-boundary point k = (0.5, 0.5, 0)", "band_gap_with_spin_orbit_eV": null}, "ground_state": {"method": "r²SCAN", "program": "dft", "energy_above_hull_meV_per_atom": 0, "band_gap_eV": 1.16, "band_gap_with_spin_orbit_eV": 1.01, "magnetic_order": "ferromagnetic", "kind_of_order_is_decided_in_this_method": false}, "notes_on_the_results": {"notes": ["Both edges belong to the majority spin.", "HSE06 with spin–orbit coupling isn't set up here for magnets. The change that the coupling makes in r²SCAN would leave a gap of 3.02 eV, but what it does to this partly filled shell there needn't hold in HSE06.", "The remaining notes are on the crystal's structure and ground state.", "The magnetic order is undecided, since the lowest states are too close to rank with confidence.", "A distortion to a lower symmetry strains the crystal by up to 0.4% and shifts atoms by up to 0.01 Å, which is averaged out in the structure that is given."]}, "run_times": {"this_property": ["HSE06 single point with band energies, 2 runs (14 atoms, 45 k-points, bands at 5 k-points, spin-polarised): 2.0 to 4.1 min each on 16 vCPUs (Intel Xeon).", "PBEsol+U single point, 2 runs (14 atoms, 18 k-points, spin-polarised): 4 to 22 s each on 4 vCPUs (AMD EPYC).", "PBEsol+U search for the lowest filling of the orbitals (14 atoms, 18 k-points, spin-polarised, light settings): 40 s on 4 vCPUs (AMD EPYC).", "Together these used 1.7 vCPU-hours."]}}